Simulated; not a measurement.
{"formula": "AgZn3InS5", "space_group": "P1", "property": "dielectric response", "method": {"name": "r²SCAN perturbation theory, at 0 K", "program": "dft"}, "notes": ["The indices and the reflectance, at normal incidence, hold well below the gap and above the vibrations, and the polarisability is by Clausius and Mossotti's relation. A single permittivity is a mean over directions, and the single index and the reflectance follow from the mean electronic permittivity. The principal indices are listed lowest first, and the birefringence is their spread.", "Tensors have x along a and y in the plane of a and b, and a Born tensor is that of the atom at its site's listed position, with a row for each direction of the field. An element's sites are numbered in the structure's order.", "The listed frequencies are harmonic, at Γ and transverse, with each degenerate set given once. Stability away from Γ wasn't calculated.", "The static permittivity is for a cell that keeps its shape, so it leaves out any part from a piezoelectric strain.", "The remaining notes are on the crystal's structure and ground state.", "r²SCAN puts Cu's and Ag's filled d levels too high, so such a compound's gap is typically 0.6 to 1.1 eV too narrow, and can close."], "caution": "Some of these results are doubtful; see the notes after them.", "structure": {"cell": {"a": 6.433, "b": 6.788, "c": 10.397, "alpha": 70.84, "beta": 89.95, "gamma": 89.91}, "sites": [["Ag", "1a", 0, 0, 0], ["Ag", "1a", 0.498, 0.5224, 0.6046], ["Zn", "1a", 0.0013, 0.1942, 0.5921], ["Zn", "1a", 0.4951, 0.9396, 0.7926], ["Zn", "1a", 0.4966, 0.3366, 0.0077], ["Zn", "1a", 0.496, 0.1272, 0.4069], ["Zn", "1a", 0.9893, 0.3921, 0.2111], ["Zn", "1a", 0.9945, 0.8012, 0.4052], ["In", "1a", 0.4966, 0.7371, 0.1987], ["In", "1a", 0.9962, 0.603, 0.803], ["S", "1a", 0.3585, 0.8151, 0.3969], ["S", "1a", 0.3602, 0.1768, 0.5982], ["S", "1a", 0.3605, 0.3867, 0.2072], ["S", "1a", 0.3802, 0.6019, 0.8181], ["S", "1a", 0.3932, 0.0177, 0.9891], ["S", "1a", 0.8579, 0.9498, 0.785], ["S", "1a", 0.8591, 0.3456, 0.0143], ["S", "1a", 0.8622, 0.1266, 0.4004], ["S", "1a", 0.8807, 0.7168, 0.2165], ["S", "1a", 0.8926, 0.5239, 0.596]], "relaxed_in": "r²SCAN", "starting_structure": "a calculated one from the Materials Project"}, "values": {"static_permittivity": 8.88, "electronic_permittivity": 5.78, "ionic_permittivity": 3.1, "refractive_index": 2.4, "principal_refractive_indices": [2.395, 2.4, 2.417], "birefringence": 0.021, "reflectance_below_the_gap": 0.17, "electronic_polarisability_Å3_per_formula_unit": 31.5, "static_permittivity_tensor": [[9.14, -0.01, 0.01], [-0.01, 8.75, 0.04], [0.01, 0.04, 8.76]], "electronic_permittivity_tensor": [[5.84, 0.01, 0.01], [0.01, 5.74, 0.01], [0.01, 0.01, 5.76]], "born_charges_e": [{"site": "Ag1", "mean": 0.96, "tensor": [[1.02, 0.01, -0.01], [-0.01, 0.94, 0.05], [0.03, 0, 0.94]]}, {"site": "Ag2", "mean": 0.98, "tensor": [[1.02, 0.01, -0.01], [0.03, 0.98, 0], [0.01, 0, 0.93]]}, {"site": "Zn1", "mean": 2.04, "tensor": [[2.07, 0, 0.01], [0, 2.11, -0.11], [-0.02, 0.11, 1.92]]}, {"site": "Zn2", "mean": 2.04, "tensor": [[2.08, 0.13, -0.02], [-0.08, 1.93, 0], [-0.02, 0.07, 2.11]]}, {"site": "Zn3", "mean": 2.02, "tensor": [[2.06, -0.05, 0.13], [0.03, 2.11, 0.13], [-0.12, -0.1, 1.89]]}, {"site": "Zn4", "mean": 2.03, "tensor": [[2.09, 0.04, -0.04], [0.03, 1.97, -0.1], [0.01, 0.11, 2.02]]}, {"site": "Zn5", "mean": 2.04, "tensor": [[2.1, -0.14, 0.01], [0.1, 1.96, -0.03], [0.02, 0.04, 2.05]]}, {"site": "Zn6", "mean": 2.03, "tensor": [[2.09, 0.11, 0.08], [-0.03, 2.0, -0.03], [-0.14, -0.11, 2.02]]}, {"site": "In1", "mean": 2.84, "tensor": [[2.96, -0.08, 0.02], [-0.05, 2.77, 0.01], [0.02, -0.03, 2.79]]}, {"site": "In2", "mean": 2.85, "tensor": [[2.96, -0.01, -0.01], [-0.03, 2.72, 0.05], [0.03, 0.04, 2.86]]}, {"site": "S1", "mean": -1.95, "tensor": [[-2.15, -0.06, 0.27], [-0.08, -1.95, -0.27], [0.29, -0.34, -1.73]]}, {"site": "S2", "mean": -1.94, "tensor": [[-2.11, 0.17, -0.04], [0.2, -1.56, 0.03], [0, -0.04, -2.15]]}, {"site": "S3", "mean": -2.11, "tensor": [[-2.2, -0.07, 0.04], [-0.06, -2.18, 0.03], [0.04, -0.04, -1.96]]}, {"site": "S4", "mean": -1.97, "tensor": [[-2.32, -0.13, -0.27], [-0.12, -1.91, 0.26], [-0.21, 0.26, -1.68]]}, {"site": "S5", "mean": -1.95, "tensor": [[-1.47, 0.02, -0.08], [0, -2.15, -0.08], [-0.02, 0.1, -2.24]]}, {"site": "S6", "mean": -1.95, "tensor": [[-2.14, 0.13, 0.19], [0.2, -2.05, 0.32], [0.2, 0.24, -1.66]]}, {"site": "S7", "mean": -1.98, "tensor": [[-2.16, -0.2, 0.1], [-0.23, -1.51, 0.05], [0.09, 0.06, -2.27]]}, {"site": "S8", "mean": -2.05, "tensor": [[-2.13, 0, -0.06], [-0.02, -2.02, 0.1], [-0.03, -0.02, -2.01]]}, {"site": "S9", "mean": -1.96, "tensor": [[-2.29, 0.15, -0.29], [0.14, -1.92, -0.24], [-0.2, -0.26, -1.67]]}, {"site": "S10", "mean": -1.95, "tensor": [[-1.46, -0.04, -0.04], [-0.01, -2.23, -0.16], [0.02, -0.07, -2.17]]}], "infrared_active_frequencies_cm-1": [45, 47, 55, 57, 60, 64, 68, 69, 74, 77, 86, 88, 92, 95, 98, 102, 106, 110, 129, 133, 147, 150, 157, 160, 162, 165, 180, 229, 237, 242, 244, 245, 248, 251, 259, 268, 276, 278, 283, 287, 290, 297, 300, 303, 308, 311, 314, 318, 321, 323, 324, 328, 335, 336, 338, 339, 346], "permittivity_that_each_adds": [0.0, 0.0, 0.0, 0.0, 0.0, 0.0, 0.0, 0.0, 0.0, 0.01, 0.01, 0.01, 0.01, 0.0, 0.0, 0.0, 0.01, 0.0, 0.0, 0.01, 0.03, 0.01, 0.04, 0.02, 0.0, 0.01, 0.0, 0.06, 0.49, 0.07, 0.34, 0.43, 0.06, 0.19, 0.1, 0.1, 0.08, 0.18, 0.15, 0.15, 0.06, 0.02, 0.08, 0.03, 0.03, 0.02, 0.07, 0.04, 0.02, 0.04, 0.01, 0.03, 0.02, 0.01, 0.01, 0.03, 0.0], "other_optical_frequencies_cm-1": [], "highest_polar_longitudinal_frequency_cm-1": 352}, "measured": ["Measured on Zn3AgInS5 (phase not stated): refractive index 2.46 (at 532 nm, in the basal plane, 298 K).", "Measured on Zn3AgInS5 (phase not stated): refractive index 2.43 (at 639 nm, along c, 298 K).", "Measured on Zn3AgInS5 (phase not stated): refractive index 2.5 (at 532 nm, along c, 298 K)."], "ground_state": {"method": "r²SCAN", "program": "dft", "energy_above_hull_meV_per_atom": 15, "magnetic_order": "none"}, "notes_on_the_results": {"notes": ["The k-mesh may be coarse for the vibrations. It wasn't refined further, since a small error in their forces would change the static permittivity by under 4%.", "Of the 3.10 that the ions add to the mean permittivity, 0.49 comes from the vibration at 237 cm⁻¹ (kinetic energy 77% S and 17% Zn), 0.43 from that at 245 cm⁻¹ (76% S and 16% Zn) and 0.34 from that at 244 cm⁻¹ (76% S and 17% Zn). The polar vibrations' mean frequency, weighted by what each adds and taken over inverse squares, is 251 cm⁻¹. That leaves out those under 147 cm⁻¹, which together add only 0.09.", "The lowest optical vibration's kinetic energy is 66% Ag, 14% S and 11% Zn, and the highest one's 86% S."], "on_the_method": {"known_error": "In our tests against measurements, in r²SCAN, electronic permittivities over 5, in transition metals' compounds, were typically 16% too high (12 crystals), and static ones under 20 in those compounds were 13% off (10, mostly measured at room temperature)."}}, "run_times": {"this_property": ["r²SCAN DFPT Γ-point phonons, permittivity and Born charges with their ground state (20 atoms, 36 k-points, further k-points of its own for the field's response): 11 s on one H100 GPU."]}}